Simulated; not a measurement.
{"formula": "Ba4IrI2Br", "space_group": "P2/m", "property": "relaxed structure and formation energy", "method": {"name": "r²SCAN+rVV10", "program": "our DFT code"}, "notes": ["A learned potential took the relaxation's first steps, and DFT finished it. No distortion of lower symmetry was looked for, except any that an order of spins or orbitals brings, so the crystal may be unstable against one.", "The values with spin–orbit coupling rest on a further run, with no atom moved. All the others leave it out. In our tests on six compounds, our DFT code and VASP differed by 0.01 eV per atom on average in the coupling's effect on the formation energy.", "The hull is built from a list of measured and predicted phases of these elements, in the same method. Most of those were relaxed by a learned potential and then loosely by DFT, which in a few left the potential's cell as it was.", "In our tests the cohesive energies of 22 transition metals missed by 0.4 eV per atom on average, and a compound carries its elements' errors in proportion.", "The states at the Fermi level are averaged over about 0.1 eV.", "A label such as Ba1 counts that element's sites, in the structure's order.", "The formation energy is relative to bcc Ba, fcc Ir, solid I₂ and solid Br₂.", "Our list of phases has no other structure of this formula, so none was compared."], "values": {"formation_energy_eV_per_atom": -1.372, "energy_above_hull_meV_per_atom": 18, "cohesive_energy_eV_per_atom": 3.98, "band_gap_eV": 0.0, "states_at_fermi_level_per_eV_per_atom": 0.57, "unenhanced_sommerfeld_coefficient_mJ_per_K2_per_mol_of_atoms": 1.35, "density_g_per_cm3": 5.66, "volume_Å3_per_atom": 39.46, "magnetic_order": "none", "formation_energy_with_spin_orbit_eV_per_atom": -1.353, "band_gap_with_spin_orbit_eV": 0.0, "states_at_fermi_level_with_spin_orbit_per_eV_per_atom": 0.59, "dimensions_of_bonding": 3, "is_polar": false, "nearest_neighbours_Å": {"Ba–Ir": 2.9, "Ba–Br": 3.31, "Ba–I": 3.49}, "neighbours": {"Ba1": "1 Ir at 2.90 Å, 2 Br at 3.40 Å and 3 I (2 at 3.54 and 1 at 3.85 Å)", "Ba2": "2 Ir at 3.13 Å, 1 Br at 3.31 Å and 3 I (1 at 3.49 and 2 at 3.77 Å)", "Ir": "6 Ba (2 at 2.90 and 4 at 3.13 Å) [octahedron, angles 87 to 93°]", "I1": "6 Ba (2 at 3.49 and 4 at 3.54 Å)", "I2": "6 Ba (4 at 3.77 and 2 at 3.85 Å)", "Br": "6 Ba (2 at 3.31 and 4 at 3.40 Å)"}, "lowest_mixture_of_other_formulas": [{"formula": "BaIBr", "space_group": "Pnma", "share_of_atoms": 0.375, "formation_energy_eV_per_atom": -2.372, "structure_is_from": "the Materials Project"}, {"formula": "Ba3IrI2", "space_group": "C2/m", "share_of_atoms": 0.309, "formation_energy_eV_per_atom": -1.195, "structure_is_by_analogy": true}, {"formula": "Ba6Ir", "space_group": "Pnma", "share_of_atoms": 0.206, "formation_energy_eV_per_atom": -0.159, "structure_is_from": "Alexandria"}, {"formula": "Ba2Ir2I", "space_group": "R-3m", "share_of_atoms": 0.11, "formation_energy_eV_per_atom": -0.891, "structure_is_by_analogy": true}], "energy_above_that_mixture_meV_per_atom": 18}, "structure": {"cell": {"a": 8.31, "b": 4.542, "c": 8.669, "beta": 105.24}, "sites": [["Ba", "2m", 0.2224, 0, 0.7919], ["Ba", "2n", 0.2143, 0.5, 0.2032], ["Ir", "1a", 0, 0, 0], ["I", "1f", 0, 0.5, 0.5], ["I", "1g", 0.5, 0, 0.5], ["Br", "1e", 0.5, 0.5, 0]], "relaxed_in": "r²SCAN+rVV10", "before_relaxation": {"source": "a calculated one from the Alexandria database", "space_group": "P2/m", "cell": {"a": 8.557, "b": 4.616, "c": 8.865, "beta": 105.1}, "sites": [["Ba", "2m", 0.222, 0, 0.791], ["Ba", "2n", 0.2097, 0.5, 0.1999], ["Ir", "1a", 0, 0, 0], ["I", "1f", 0, 0.5, 0.5], ["I", "1g", 0.5, 0, 0.5], ["Br", "1e", 0.5, 0.5, 0]]}}, "notes_on_the_results": {"notes": ["Through its 3 I and 2 Br, Ba1 shares edges with 8 Ba, and corners with 9 Ba (Ba–Br/I–Ba 75 to 180°). Through its 3 I and 1 Br, Ba2 shares edges with 5 Ba, and corners with 10 Ba (Ba–Br/I–Ba 74 to 180°). That count leaves out Ir.", "No lower state came from starting with parallel or opposed spins. The relaxation ended with a net 0.16 μB in its cell of 8 atoms, which counts as only a trace, so the final run had no spin."], "on_the_method": {"known_error": "On compounds with a large volume per atom in our tests, it missed measured formation enthalpies by 0.06 eV per atom and volumes by 1.7% on average. Its competing phases and elements may have used any of our builds. Put on one zero, their energies agreed within 0.13 meV per atom in nine of ten, but about one magnetic run in fifty ended in another state."}}, "run_times": {"relaxation_and_ground_state": ["The learned potential PET-MAD, first guess at the structure, which DFT may not use (8 atoms): 9 s on 4 vCPUs (AMD EPYC).", "Our DFT code, r²SCAN+rVV10 single point, 5 runs (8 atoms): from 22 s (120 k-points, light settings) to 31 s (32 k-points, spin-polarised) on 4 vCPUs (Intel Xeon), summing to 2.2 min.", "Our DFT code, r²SCAN+rVV10 single point, 5 runs (spin-polarised, light settings): from 12 s (8 atoms, 120 k-points) to 28 s (16 atoms, 60 k-points) on 16 vCPUs (Intel Xeon), summing to 1.8 min.", "Our DFT code, r²SCAN+rVV10 relaxation, 2 runs (8 atoms): 47 s (120 k-points, spin-polarised, 6 steps) and 49 s (294 k-points, 5 steps) on 16 vCPUs (Intel Xeon).", "Our DFT code, r²SCAN+rVV10 single point with band energies (8 atoms, 144 k-points, bands at 190 k-points): 24 s on 16 vCPUs (Intel Xeon).", "Our DFT code, r²SCAN+rVV10 single point with density of states (8 atoms, 72 k-points, 576-point k-mesh for the density of states): 14 s on 16 vCPUs (Intel Xeon).", "Our DFT code, r²SCAN+rVV10+SOC single point with density of states (8 atoms, 72 k-points, 576-point k-mesh for the density of states): 66 s on 16 vCPUs (Intel Xeon).", "Together these used 91 vCPU-minutes."]}}